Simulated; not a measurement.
{"material": "amorphous SiO₂/largely crystalline HfO₂ with an oxide layer of 75% Ra and 25% Y", "family": "dipole layers between amorphous silica and largely crystalline hafnia", "design": {"dopant": "Ra", "codopant": "Y", "share": 25}, "added_cations_1e14_per_cm2": {"Ra": 5.44, "Y": 1.81}, "method": "Learned potentials made this structure. NEP89 quenched the two films, and PET-MAD relaxed them, and then, with every mass set to 25 u, melted the middle of the stack at 5000 K, held it at 3200 K for 4.5 ps, cooled it to 1400 K in 9 ps and then to 100 K, and relaxed it. r²SCAN at 500 eV (PAW, Γ point, dipole correction) then relaxed it for up to 12 steps, towards 0.12 eV/Å. Atoms tagged 0 stayed where the potentials put them, and those tagged 2 moved as one body. The undoped stacks' and crystalline oxides' values were calculated beforehand in the DFT code, with the same PAW files. A threshold shift is the vacuum step of a blank, which is the same stack with a layer of HfO₂, less this stack's.", "check_against_measurements": "This method missed its check: for six elements, differences between mean shifts were 0.32 V off, where 0.25 was allowed and predicting no change gives 0.44. That supports a large change's direction, and not its size. The other quantities are unchecked. No measured shift was compared for Ra. Measured with Y alone, in other stacks: −0.14 V for 0.1 nm of its oxide, and −0.22 V for 0.7 nm (Zheng et al., IEEE Transactions on Electron Devices, 2022).", "limits": "There is no silicon channel, gate metal or fixed charge, and the layer was put at the interface by hand. The potentials have no explicit long-range electrostatics. PET-MAD's energies favour large dipoles more than r²SCAN's do, so it probably exaggerates differences between layers. The slab's free faces can set its gap. The melt's height is fixed by an assumed volume for each oxide, which the added thickness mostly repeats.", "note": "This is one small glass. Its step scatters from glass to glass by 0.6 to 1.2 V, depending on the layer, so only the mean of many is a prediction. A state's shares are as the DFT code divides it among the atoms, and another division would give other shares.", "zero_of_the_shifts": "The blank only adds HfO₂ to HfO₂, which should shift nothing, yet its vacuum step lies 0.26 ± 0.05 V from that of the stack with no layer, for an unknown cause. So the zero of these shifts is unsure by about that much, and those from the blank were mostly more negative than the measured ones.", "threshold_shift_of_all_cells_V": {"mean": -0.952, "standard_error": 0.089, "cells": 128, "mean_from_the_stack_with_no_layer": -0.687}, "r2SCAN": {"vacuum_step_hafnia_less_silica_eV": -0.987, "slab_gap_eV": 3.441, "highest_filled_state_shares": {"Si": 0.0, "O": 0.92, "Hf": 0.01, "Ra": 0.04, "Y": 0.02}, "lowest_empty_state_shares": {"Si": 0.0, "O": 0.4, "Hf": 0.6, "Ra": 0.0, "Y": 0.0}, "threshold_shift_V": -0.28, "largest_force_left_eV_per_angstrom": 0.116, "dopants": {"Ra": {"effective_coordination_number": 5.44, "oxygen_bond_angstrom": 2.782, "share_of_its_oxygens_on_Si": 0.36, "share_of_its_oxygens_on_Hf": 0.6}, "Y": {"effective_coordination_number": 4.57, "oxygen_bond_angstrom": 2.201, "share_of_its_oxygens_on_Si": 0.7, "share_of_its_oxygens_on_Hf": 0.2}}, "Si_O_Si_bridges": 43, "oxygens_on_one_Si": 9, "O_O_bonds": 0}, "structure_from_the_learned_potentials": {"cell_angstrom": [10.5, 10.5, 30.0], "elements": "Si O Si O O O O O O Si O O Si O O O Si O O O Si O O O Si O O O O O Si O Si Si Si Si Si Si O O O O O Si Si O O O Si O O Si O Si Si O O Si O Si O O O O Si O O O O O Si O O O O Hf O O O O Hf O O Hf O Hf Hf O O O O O Hf O Hf O Hf O Hf Hf Hf O Hf O Hf O Hf O Hf O O Hf O O Hf O Hf O O O O O O Hf Hf Hf Hf O O O O Hf O O O O O O O O O Hf O O O Ra O Ra Y O Y O O O Ra O O Ra Ra Ra O", "tags": "11010110011110111000000011111010111100011100100100101001100110111001000112222112122212121111211211121212221122211211221112111221122222221111221211111111111111111", "positions_angstrom": [[9.858, 5.35, 11.914], [9.033, 1.998, 13.074], [9.562, 9.841, 6.538], [8.451, 7.877, 12.876], [8.583, 8.67, 5.93], [10.121, 3.9, 11.173], [0.874, 1.468, 11.973], [3.155, 3.699, 8.094], [9.185, 4.072, 5.834], [3.13, 4.866, 11.541], [0.327, 9.328, 12.013], [0.365, 0.152, 14.327], [7.388, 8.463, 9.762], [2.905, 9.26, 7.826], [3.716, 8.361, 10.175], [5.843, 3.452, 9.873], [2.532, 8.667, 9.26], [1.441, 1.63, 7.529], [7.373, 2.01, 6.013], [2.531, 6.176, 7.543], [7.741, 3.559, 6.464], [5.068, 5.57, 7.823], [2.299, 7.861, 5.603], [6.284, 1.317, 8.285], [0.994, 0.103, 12.879], [1.4, 2.666, 9.765], [8.956, 8.698, 10.134], [0.007, 6.708, 11.171], [7.237, 0.438, 12.226], [8.574, 0.166, 7.555], [5.909, 0.077, 11.392], [7.752, 3.458, 8.12], [3.955, 9.815, 13.757], [6.981, 2.531, 9.17], [5.458, 2.993, 11.378], [7.892, 1.947, 12.024], [7.122, 0.737, 7.028], [2.515, 6.272, 5.926], [0.587, 4.054, 7.549], [2.594, 10.241, 12.956], [4.45, 0.248, 14.925], [3.348, 5.404, 9.986], [2.121, 0.061, 5.625], [1.067, 1.28, 5.96], [7.497, 6.792, 12.261], [4.037, 5.784, 5.449], [10.129, 0.573, 5.626], [1.028, 8.548, 9.675], [3.575, 5.255, 8.378], [0.416, 9.106, 7.05], [6.695, 2.999, 12.408], [7.108, 8.424, 6.629], [8.253, 5.446, 11.779], [5.492, 5.781, 6.263], [1.964, 9.177, 6.5], [6.393, 9.729, 10.091], [5.014, 1.415, 11.149], [1.657, 3.068, 8.265], [7.347, 8.009, 8.189], [0.891, 2.9, 11.249], [6.767, 7.342, 10.803], [6.373, 9.893, 6.47], [5.052, 9.679, 12.439], [4.449, 4.052, 11.994], [10.353, 8.3, 10.853], [0.985, 2.749, 5.251], [1.237, 5.369, 5.378], [7.979, 2.01, 10.36], [6.233, 7.219, 5.997], [6.572, 4.59, 5.937], [0.334, 4.105, 5.948], [6.168, 6.447, 13.108], [9.731, 1.21, 18.758], [2.317, 8.212, 22.928], [0.554, 3.279, 24.744], [4.066, 7.099, 23.215], [5.812, 5.692, 22.729], [0.597, 1.678, 21.058], [4.122, 3.961, 17.708], [7.57, 0.472, 24.68], [5.872, 5.545, 20.685], [4.062, 3.283, 24.742], [0.561, 0.47, 24.686], [4.06, 1.848, 23.217], [0.567, 6.063, 17.07], [0.566, 7.096, 23.222], [9.169, 5.502, 20.561], [7.558, 3.282, 24.739], [7.085, 0.713, 16.565], [8.933, 6.465, 18.801], [2.395, 1.423, 19.011], [1.098, 3.295, 17.18], [9.308, 4.432, 24.317], [9.847, 8.038, 15.835], [7.464, 7.919, 18.977], [2.304, 0.435, 22.732], [0.622, 2.62, 18.993], [3.859, 9.6, 20.5], [9.105, 6.427, 16.738], [2.308, 4.431, 24.317], [3.852, 2.908, 19.324], [5.81, 2.963, 22.922], [2.26, 0.308, 20.712], [4.059, 5.723, 24.683], [0.556, 1.845, 23.215], [4.072, 8.531, 24.743], [9.454, 0.264, 20.524], [0.558, 6.428, 20.975], [5.811, 4.433, 24.311], [7.566, 8.532, 24.741], [5.817, 8.215, 22.92], [5.658, 0.378, 20.542], [2.92, 5.55, 15.631], [9.309, 5.692, 22.736], [2.415, 5.692, 20.629], [5.709, 6.663, 18.989], [9.319, 9.684, 24.312], [9.32, 8.213, 22.928], [2.728, 6.6, 18.816], [4.261, 4.364, 20.65], [7.398, 7.641, 17.013], [0.571, 8.528, 24.749], [7.532, 1.105, 20.897], [4.213, 8.057, 19.204], [2.252, 4.993, 17.332], [7.561, 1.848, 23.211], [5.819, 9.681, 24.312], [5.974, 9.362, 19.165], [2.051, 4.054, 19.536], [5.814, 0.439, 22.729], [7.557, 5.724, 24.689], [7.566, 7.098, 23.216], [4.063, 0.472, 24.685], [2.307, 2.96, 22.932], [9.315, 0.438, 22.725], [2.302, 5.687, 22.733], [7.381, 4.374, 20.422], [8.318, 4.758, 16.085], [4.036, 6.93, 21.097], [7.526, 6.961, 21.021], [0.56, 5.72, 24.694], [2.318, 9.681, 24.317], [9.833, 3.944, 19.615], [9.308, 2.966, 22.923], [5.319, 1.514, 18.861], [0.874, 8.82, 17.825], [10.408, 5.308, 13.406], [5.477, 5.953, 15.577], [5.177, 0.103, 16.991], [2.998, 6.19, 12.392], [4.623, 7.509, 11.993], [4.074, 1.627, 21.118], [3.927, 8.226, 14.047], [3.688, 8.931, 17.546], [7.63, 2.787, 17.999], [8.781, 9.256, 19.488], [1.992, 3.827, 11.974], [1.362, 7.227, 14.267], [8.318, 9.844, 14.624], [10.25, 3.219, 14.861], [0.75, 9.632, 20.383]]}, "structure_after_r2SCAN": {"cell_angstrom": [10.5, 10.5, 30.0], "elements": "Si O Si O O O O O O Si O O Si O O O Si O O O Si O O O Si O O O O O Si O Si Si Si Si Si Si O O O O O Si Si O O O Si O O Si O Si Si O O Si O Si O O O O Si O O O O O Si O O O O Hf O O O O Hf O O Hf O Hf Hf O O O O O Hf O Hf O Hf O Hf Hf Hf O Hf O Hf O Hf O Hf O O Hf O O Hf O Hf O O O O O O Hf Hf Hf Hf O O O O Hf O O O O O O O O O Hf O O O Ra O Ra Y O Y O O O Ra O O Ra Ra Ra O", "tags": "11010110011110111000000011111010111100011100100100101001100110111001000112222112122212121111211211121212221122211211221112111221122222221111221211111111111111111", "positions_angstrom": [[9.908, 5.387, 11.94], [9.12, 2.132, 12.974], [9.562, 9.841, 6.538], [8.563, 7.988, 12.712], [8.583, 8.67, 5.93], [10.194, 3.992, 11.109], [0.937, 1.502, 11.971], [3.155, 3.699, 8.094], [9.185, 4.072, 5.834], [3.141, 4.913, 11.54], [0.327, 9.401, 12.074], [0.407, 0.302, 14.369], [7.417, 8.48, 9.77], [2.905, 9.26, 7.826], [3.759, 8.417, 10.198], [5.835, 3.462, 9.844], [2.554, 8.745, 9.314], [1.441, 1.63, 7.529], [7.373, 2.01, 6.013], [2.531, 6.176, 7.543], [7.741, 3.559, 6.464], [5.068, 5.57, 7.823], [2.299, 7.861, 5.603], [6.284, 1.317, 8.285], [1.02, 0.166, 12.917], [1.4, 2.667, 9.76], [8.996, 8.722, 10.09], [0.062, 6.755, 11.21], [7.268, 0.502, 12.247], [8.574, 0.166, 7.555], [5.942, 0.111, 11.421], [7.752, 3.458, 8.12], [3.98, 9.84, 13.789], [6.976, 2.536, 9.168], [5.47, 3.028, 11.365], [7.93, 2.001, 12.001], [7.122, 0.737, 7.028], [2.515, 6.272, 5.926], [0.587, 4.054, 7.549], [2.61, 10.273, 13.018], [4.465, 0.257, 14.979], [3.339, 5.43, 9.97], [2.121, 0.061, 5.625], [1.067, 1.28, 5.96], [7.562, 6.861, 12.243], [4.037, 5.784, 5.449], [10.129, 0.573, 5.626], [1.056, 8.634, 9.753], [3.575, 5.255, 8.378], [0.416, 9.106, 7.05], [6.72, 3.04, 12.367], [7.108, 8.424, 6.629], [8.3, 5.491, 11.801], [5.492, 5.781, 6.263], [1.964, 9.177, 6.5], [6.442, 9.76, 10.121], [5.039, 1.443, 11.154], [1.657, 3.068, 8.265], [7.347, 8.009, 8.189], [0.91, 2.937, 11.256], [6.791, 7.348, 10.782], [6.373, 9.893, 6.47], [5.073, 9.726, 12.465], [4.49, 4.124, 11.953], [10.342, 8.347, 10.936], [0.985, 2.749, 5.251], [1.237, 5.369, 5.378], [7.991, 2.031, 10.331], [6.233, 7.219, 5.997], [6.572, 4.59, 5.937], [0.334, 4.105, 5.948], [6.272, 6.588, 13.169], [9.735, 1.279, 18.848], [2.284, 8.239, 23.057], [0.521, 3.306, 24.872], [4.033, 7.126, 23.344], [5.779, 5.719, 22.858], [0.572, 1.746, 21.192], [4.133, 4.058, 17.871], [7.537, 0.499, 24.809], [5.84, 5.636, 20.798], [4.029, 3.31, 24.871], [0.528, 0.497, 24.815], [4.027, 1.875, 23.346], [0.562, 6.146, 17.154], [0.533, 7.123, 23.351], [9.146, 5.595, 20.651], [7.525, 3.309, 24.868], [7.042, 0.749, 16.669], [8.964, 6.608, 18.93], [2.374, 1.49, 19.123], [1.124, 3.369, 17.307], [9.276, 4.458, 24.446], [9.767, 8.066, 15.849], [7.422, 7.987, 19.072], [2.272, 0.462, 22.861], [0.612, 2.711, 19.097], [3.824, 9.673, 20.66], [9.099, 6.505, 16.844], [2.275, 4.458, 24.446], [3.835, 2.983, 19.453], [5.777, 2.99, 23.051], [2.22, 0.378, 20.82], [4.026, 5.75, 24.812], [0.523, 1.872, 23.344], [4.04, 8.558, 24.872], [9.424, 0.342, 20.598], [0.529, 6.469, 21.156], [5.778, 4.46, 24.44], [7.533, 8.558, 24.87], [5.784, 8.242, 23.049], [5.634, 0.465, 20.644], [2.94, 5.593, 15.763], [9.276, 5.718, 22.865], [2.388, 5.762, 20.747], [5.659, 6.759, 19.115], [9.286, 9.711, 24.442], [9.287, 8.24, 23.057], [2.686, 6.688, 18.96], [4.245, 4.438, 20.788], [7.358, 7.699, 17.133], [0.538, 8.555, 24.878], [7.506, 1.183, 21.048], [4.166, 8.155, 19.336], [2.243, 5.101, 17.444], [7.528, 1.874, 23.34], [5.786, 9.708, 24.441], [5.937, 9.423, 19.334], [2.027, 4.106, 19.714], [5.781, 0.466, 22.858], [7.524, 5.751, 24.818], [7.533, 7.125, 23.345], [4.03, 0.499, 24.814], [2.274, 2.986, 23.06], [9.282, 0.465, 22.854], [2.27, 5.714, 22.862], [7.342, 4.48, 20.472], [8.264, 4.869, 16.198], [4.005, 6.999, 21.24], [7.49, 7.025, 21.163], [0.527, 5.747, 24.823], [2.285, 9.708, 24.446], [9.81, 4.044, 19.701], [9.275, 2.993, 23.052], [5.307, 1.592, 18.989], [0.811, 9.032, 17.805], [10.45, 5.289, 13.422], [5.526, 5.989, 15.694], [5.144, 0.208, 17.068], [3.002, 6.239, 12.379], [4.659, 7.524, 12.057], [4.041, 1.698, 21.256], [3.96, 8.255, 14.079], [3.649, 9.066, 17.711], [7.605, 2.902, 18.096], [8.716, 9.352, 19.594], [2.049, 3.829, 11.96], [1.363, 7.267, 14.333], [8.327, 9.897, 14.648], [10.328, 3.199, 14.926], [0.722, 9.711, 20.458]]}, "run_times": ["melt and quench of 2 cells with the learned potential PET-MAD, 64 runs (161 atoms): 4,298 to 8,013 s each on 4 vCPUs (AMD EPYC).", "r²SCAN relaxation, 128 runs (161 atoms): 317 to 2,439 s each on 16 vCPUs (AMD EPYC, Intel Xeon).", "HSE06 single point, 4 runs (161 atoms): 705 to 939 s each on 16 vCPUs (AMD EPYC, Intel Xeon)."]}